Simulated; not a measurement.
{"formula": "K2S3O6", "space_group": "Pnma", "property": "refractive index and optical absorption", "method": {"name": "r²SCAN by independent particles, moved to HSE06's gap, without excitons, local fields, phonons or spin–orbit coupling", "program": "dft", "known_error": "In our tests on 54 crystals with direct gaps over 1.2 eV, it missed the refractive index measured below the gap by 3% on average, while Abbe numbers were about a quarter too high, and absorption near the edge was often only half the measured."}, "notes": ["Local fields, which are strong in a molecule or a molecular ion, would lower the index most along its bonds, and can halve the birefringence.", "The remaining notes are on the crystal's structure and ground state.", "The gap in r²SCAN is typically 20 to 30% too narrow, by our tests."], "structure": {"cell": {"a": 9.818, "b": 5.726, "c": 13.676}, "sites": [["K", "4c", 0.1316, 0.25, 0.0907], ["K", "4c", 0.1769, 0.25, 0.7608], ["S", "4c", 0.031, 0.25, 0.3219], ["S", "4c", 0.0926, 0.25, 0.4703], ["S", "4c", 0.305, 0.25, 0.4699], ["O", "4c", 0.3255, 0.25, 0.576], ["O", "4c", 0.3836, 0.25, 0.1648], ["O", "8d", 0.0826, 0.0376, 0.2764], ["O", "8d", 0.1448, 0.5381, 0.9228]], "relaxed_in": "r²SCAN", "starting_structure": "a calculated one from the Materials Project"}, "values": {"refractive_index_at_long_wavelengths": 1.64, "electronic_permittivity": 2.7, "refractive_index_at_589_nm": 1.67, "refractive_index_at_589_nm_by_polarisation": {"along a": 1.71, "along b": 1.6, "along c": 1.69}, "birefringence_at_long_wavelengths": 0.103, "birefringence_at_589_nm": 0.114, "abbe_number": 44, "onset_of_direct_absorption_at_1_per_μm_eV": 5.36, "onset_above_band_gap_eV": 0.3, "onset_of_direct_absorption_at_10_per_μm_eV": 6.8, "direct_absorption_at_589_nm_per_μm": 0, "efficiency_of_an_ideal_solar_cell_0.5_μm_thick_by_direct_absorption_percent": 0.0}, "measured": ["Measured: refractive index 1.602 (K5_1 type, at 589 nm, greatest principal value).", "Measured: refractive index 1.4934 (K5_1 type, at 589 nm, least principal value).", "Measured: refractive index 1.5641 (K5_1 type, at 589 nm, middle principal value)."], "ground_state": {"method": "r²SCAN", "program": "dft", "energy_above_hull_meV_per_atom": 41, "magnetic_order": "none"}, "notes_on_the_results": {"notes": ["Every transition is moved up by 1.02 eV, which makes the least direct gap 5.07 eV, as in HSE06. That is also its band gap.", "The transition across r²SCAN's least direct gap, at Γ, is forbidden or nearly so: its Kane energy 2|p|²/m is under 0.01 eV. The first transition at that point whose mean Kane energy is 1 eV or more lies 1.92 eV higher.", "Some polarisation reaches 1 per μm at 5.27 eV, and at 6.50 eV all of them do, a spread of 1.23 eV. By axis, it is first reached at 5.27 eV along a, 5.35 eV along b and 6.50 eV along c. In between, the strongest absorption falls back to 1.9 per μm, at 6.48 eV.", "Up to 12 eV, the mean ε₂, smoothed by 0.1 eV, has 6 peaks, of which the lowest in energy and the most prominent are 0.25 at 6.1 eV, 4.1 at 7.1 eV, 5.1 at 7.7 eV and 3.4 at 11.3 eV.", "The onsets share the error of HSE06's gap. In our tests on crystals other than halides to which it gave 4 to 6 eV, HSE06 missed 14 measured band gaps by 0.4 eV on average, nearly always too narrow, and 28 edges of absorption by as much, either way."]}, "run_times": {"this_property": ["HSE06 single point with band energies (44 atoms, 8 k-points, bands at 4 k-points): 43 s on 32 vCPUs (Intel Xeon).", "r²SCAN single point with independent-particle optics (44 atoms, 30 k-points, 297 bands, k·p interpolation between the k-points): 2.8 min on 16 vCPUs (Intel Xeon).", "r²SCAN single point with independent-particle optics (44 atoms, 30 k-points, 1 k-point for the optics, 83 empty bands): 51 s on 16 vCPUs (Intel Xeon).", "Together these used 81 vCPU-minutes."]}}